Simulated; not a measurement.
{"formula": "RbLaZnSe3", "space_group": "Cmcm", "property": "refractive index and optical absorption", "method": {"name": "r²SCAN+rVV10 by independent particles, moved to HSE06's gap, without excitons, local fields, phonons or spin–orbit coupling", "program": "dft", "known_error": "In our tests on 54 crystals with direct gaps over 1.2 eV, it missed the refractive index measured below the gap by 3% on average, while Abbe numbers were about a quarter too high, and absorption near the edge was often only half the measured."}, "notes": ["r²SCAN+rVV10 misplaces the f levels of La, so the transitions from or to them are unreliable.", "The onsets share the error of HSE06's gap. In our tests on 150 semiconductors to which it gave 1 to 4 eV, HSE06 missed the measured gap by 0.3 eV on average, and was up to about 1 eV too narrow in ionic ones.", "The remaining notes are on the crystal's structure and ground state.", "The gap in r²SCAN+rVV10 is typically 20 to 30% too narrow, by our tests."], "caution": "Some of these results are doubtful; see the notes after them.", "structure": {"cell": {"a": 4.295, "b": 14.832, "c": 11.448}, "sites": [["Rb", "4c", 0, 0.2574, 0.25], ["La", "4a", 0, 0, 0], ["Zn", "4c", 0, 0.5405, 0.25], ["Se", "4c", 0, 0.9403, 0.25], ["Se", "8f", 0, 0.3708, 0.5719]], "relaxed_in": "r²SCAN+rVV10", "starting_structure": "a calculated one from the Alexandria database"}, "values": {"refractive_index_at_long_wavelengths": 2.28, "electronic_permittivity": 5.19, "refractive_index_at_589_nm": 2.41, "refractive_index_at_589_nm_by_polarisation": {"along a": 2.46, "along b": 2.31, "along c": 2.47}, "birefringence_at_long_wavelengths": 0.126, "birefringence_at_589_nm": 0.156, "abbe_number": 12, "onset_of_direct_absorption_at_1_per_μm_eV": 3.19, "onset_above_band_gap_eV": 0.18, "onset_of_direct_absorption_at_10_per_μm_eV": 3.75, "direct_absorption_at_589_nm_per_μm": 0, "efficiency_of_an_ideal_solar_cell_0.5_μm_thick_by_direct_absorption_percent": 3.0}, "ground_state": {"method": "r²SCAN+rVV10", "program": "dft", "energy_above_hull_meV_per_atom": 15, "magnetic_order": "none"}, "notes_on_the_results": {"notes": ["Every transition is moved up by 0.50 eV, which makes the least direct gap 3.00 eV, as in HSE06. That is also its band gap.", "The transition across r²SCAN+rVV10's least direct gap, at Γ, is weak: its Kane energy 2|p|²/m is 0.76 eV, as a mean over polarisations (2.3 along a, 0.00 along b and 0.00 along c). That is summed over the 2 transitions within about 0.03 eV of the lowest. The first transition at that point whose mean Kane energy is 1 eV or more lies 0.17 eV higher.", "The polarisations' onsets lie close together: their spread, from where one reaches 1 per μm to where all do, is 0.08 eV.", "Up to 10 eV, the mean ε₂, smoothed by 0.1 eV, has peaks of 8.0 at 5.2 eV and 7.7 at 6.7 eV.", "Sunlight (AM1.5G) offers 1.8 mA/cm² above the band gap of 3.00 eV, of which a film 500 nm thick on a mirror, with no reflection at its front, absorbs 1.2. With only the radiative loss of a perfect absorber with that gap, a film's efficiency would be 3.0%.", "Spin–orbit coupling, which is left out, narrows the band gap by 0.08 eV, and may move the onsets by as much."]}, "run_times": {"this_property": ["HSE06 single point with band energies (12 atoms, 24 k-points, bands at 4 k-points): 29 s on 16 vCPUs (AMD EPYC).", "r²SCAN+rVV10 single point with independent-particle optics (12 atoms, 81 k-points, 168 bands, k·p interpolation between the k-points): 92 s on 4 vCPUs (AMD EPYC).", "r²SCAN+rVV10 single point with independent-particle optics (12 atoms, 81 k-points, 1 k-point for the optics, 51 empty bands): 38 s on 4 vCPUs (AMD EPYC).", "Together these used 16 vCPU-minutes."]}}